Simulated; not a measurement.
{"formula": "Yb(OH)2Cl", "space_group": "Pnma", "property": "lattice thermal conductivity", "of": {"temperature_K": 600}, "method": {"name": "the phonons' Boltzmann equation with three-phonon, four-phonon and isotope scattering but none by spins, and wave-like tunnelling between branches, on forces from r²SCAN+rVV10", "program": "The DFT code, phono3py 4.13 and FourPhonon 1.3, with our own scripts for the force constants", "known_error": "In our tests near 300 K, some in PBEsol, crystals that were too anharmonic for this method or had imaginary modes came out at 0.3 to 4 times the measured value."}, "notes": ["The forces are those of the antiferromagnetic state that was calculated, at 0 K. Heat that the spins carry is left out, and so is their scattering of phonons. That scattering would lower the lattice's part, above all where the spins are disordered. In our test at 300 K, MnF₂, MnO and MnTe, and NiO and Fe₂O₃ with a U, came out at 0.7 to 1.4 times their measured conductivities, but Cr₂O₃ at 3.4 times.", "Wavevectors q are in the reciprocal axes of the conventional cell.", "The values leave out spin–orbit coupling.", "The remaining notes are on the crystal's structure and ground state.", "r²SCAN binds trivalent Yb too weakly, by about 0.6 eV for each Yb atom beyond its usual error, and divalent YbCl₂ by 0.4, in our tests against measurement. It also puts Yb's filled 4f levels too high, which narrows the gap of a compound of divalent Yb or closes it.", "Beside the open 4f shell of trivalent Ce, Eu or Yb, the gap in r²SCAN+rVV10 usually opens at the 4f levels, and was 4 to 8 times too narrow in our tests on five oxides.", "r²SCAN+rVV10 can choose the wrong magnetic order, or give one to a crystal that really has none."], "caution": "Some of these results are doubtful; see the notes after them.", "structure": {"cell": {"a": 12.559, "b": 3.53, "c": 6.111}, "sites": [["Yb", "4c", 0.0546, 0.25, 0.2485], ["O", "4c", 0.0453, 0.25, 0.6322], ["O", "4c", 0.4185, 0.25, 0.4986], ["H", "4c", 0.1165, 0.25, 0.6937], ["H", "4c", 0.3453, 0.25, 0.4484], ["Cl", "4c", 0.2869, 0.25, 0.8946]], "relaxed_in": "r²SCAN+rVV10", "starting_structure": "a measured one from the Crystallography Open Database"}, "values": {"conductivity_W_per_m_K": null}, "ground_state": {"method": "r²SCAN+rVV10", "program": "dft", "energy_above_hull_meV_per_atom": 0, "magnetic_order": "antiferromagnetic", "kind_of_order_is_decided_in_this_method": false}, "notes_on_the_results": {"notes": ["The conductivity isn't settled, since the calculation gives its phonons a mean width of 22.5% of their frequencies, counting none as over 100%, which is too wide for the method, whose limit is 8%. That width may be the method's error, since the crystal has stiff bonds, with phonons up to 3701 cm⁻¹, and where such bonds swing, as in a molecular ion, this method can overstate four-phonon scattering. Without four-phonon scattering, whose calculated rates are unsure once they are so high, the mean width would be 3.3%. The fitted force constants give no imaginary phonon.", "Much of the heat would pass by tunnelling between modes, which this method overestimates in a crystal of weakly bound layers, chains or molecules. The solution itself came to 2.58 W/(m K), as a mean over directions. That and the figures below may be far off, and count as no values. In our tests, crystals that were too anharmonic mostly came out at 0.4 to 0.9 times their measured conductivities, but CuI at 4 times. The force constants were fitted to the forces in 58 randomly displaced supercells, with Born charges found by perturbation theory with PBEsol+U, on the crystal as relaxed in that, with a U of 5.4 eV on Yb.", "By direction, the solution came to 2.00 W/(m K) along a, 3.47 along b and 2.27 along c. The lowest isn't settled, since much of it is tunnelling between modes, which this method overestimates across weakly bound layers or chains.", "The heat capacity is 2.98 MJ/(m³ K). In displacements as large as classical thermal motion's, the cubic forces are 25% of the harmonic ones. The strongest bonds set that figure, which says little of a loosely held atom. Over all the modes, most of which carry little heat, the phonons' widths are on average 22.5% of their frequencies, and would be 3.3% without four-phonon scattering. Four-phonon collisions make 20% of the scattering of those that carry the heat.", "Half of the heat is carried by phonons below 57 cm⁻¹, and nine tenths below 161, in a spectrum that reaches 3701 and whose widest gap runs from 876 to 3647. Half is carried by free paths of over 8.1 nm, in modes that hold 1.3% of the heat capacity. Half is carried by phonons that are faster than 2.1 km/s, and half by those that live longer than 3.4 ps. These medians follow whichever modes still carry the heat, so more scattering can raise them.", "By frequency, in steps of 50 cm⁻¹ from zero, the shares of the heat are 44, 25, 17, 7, 0, 1 and 2%, with 4% above 350. By branch, counted from the lowest at each wavevector, the first 6 carry 13, 15, 16, 9, 11 and 4%, and the other 66 together 32%.", "These are the 8 modes with the largest shares of the heat on this mesh of 273 wavevectors, each with its number of equivalent wavevectors, its frequency, speed and lifetime, and their joint share: branch 3 at q = (0, 1/13, 0), ×2, 37 cm⁻¹, 5.0 km/s, 26 ps, 6.5%; branch 4 at q = (1/3, 0, 0), ×2, 35 cm⁻¹, 3.5 km/s, 18 ps, 3.0%; branch 3 at q = (0, 0, 1/7), ×2, 32 cm⁻¹, 3.9 km/s, 17 ps, 2.8%; branch 2 at q = (1/3, 1/13, 0), ×4, 28 cm⁻¹, 2.3 km/s, 22 ps, 2.5%; branch 1 at q = (1/3, 1/13, 1/7), ×8, 31 cm⁻¹, 2.2 km/s, 12 ps, 2.2%; branch 5 at q = (1/3, 1/13, 1/7), ×8, 57 cm⁻¹, 3.9 km/s, 3.7 ps, 2.0%; branch 2 at q = (0, 1/13, 1/7), ×4, 26 cm⁻¹, 2.5 km/s, 17 ps, 2.0%; branch 1 at q = (1/3, 0, 1/7), ×4, 30 cm⁻¹, 2.4 km/s, 15 ps, 1.8%. The modes nearest Γ also stand for the longer waves that the mesh misses, so their shares, and those of the lowest frequencies, depend on the mesh. The four-phonon rates are sampled at random, so the lifetime and share of a mode that is scattered mostly that way can be far off.", "It would be 29% higher without four-phonon scattering, 1% higher with one isotope of each element, and 2% lower by relaxation times, which treat every collision as resisting the flow. Tunnelling between modes gives 28% of it, or 0.74 W/(m K), which is left out of the shares of the heat above. Our own correction for the longest sound waves, which phono3py's mesh samples poorly, gives 10% of the conductivity. In grains of 100 nm, whose walls scatter every phonon, it is 2.26 W/(m K), or 88% as much. That includes 0.74 W/(m K) of tunnelling, which was calculated again with the walls' scattering added to the modes' widths. Of the heat in those grains, tunnelling aside, half is carried below 72 cm⁻¹ and nine tenths below 171, and the lowest three branches carry 37%. Tunnelling isn't calculated again for the mean values without four-phonon scattering and with one isotope of each element, but is held at 0.74 W/(m K).", "By the fitted force constants, the lowest optical mode at Γ is 36 cm⁻¹, moving the atoms mostly along c, with 83% of its kinetic energy on Yb and 13% on O; and the lowest mode of the waves that double the cell, at q = (1/2, 0, 0), is 23 cm⁻¹, moving the atoms mostly along c, with 76% of its kinetic energy on Yb and 13% on O. Under 40 cm⁻¹ the fit can be off by tens of cm⁻¹, and can hide a weak instability. A mode can be low because its atoms are heavy, so these shares needn't show which atom is held most loosely.", "At 600 K its phonons are strongly damped. Heat then also shifts their frequencies, which is left out, and can change the value by a third or more. The widths and the four-phonon share may be too high, and the conductivity too low, since the crystal has stiff bonds, with phonons up to 3701 cm⁻¹, and where such bonds swing, as in a molecular ion, this method can overstate four-phonon scattering. Hydrogen's zero-point motion is large, and its effect on the force constants is left out. In our test, r²SCAN gave LiH 1.5 times its measured conductivity, and NaH 3 times a pressed pellet's.", "Its harmonic spectrum, by frozen waves, isn't settled, since shifts of the atoms by about 0.003 Å changed the energy or the moments by more than harmonic forces allow. So its stability isn't known, and the same may have spoilt the numbers here.", "The remaining notes are on the crystal's structure and ground state.", "The magnetic order is undecided, since the lowest states are too close to rank with confidence.", "The gap depends on the order: in r²SCAN+rVV10 and on the same k-points, another state, with a net moment of 0.5 μB per formula unit, has a gap that is 0.07 eV narrower."]}, "run_times": {"this_property": ["Drawing of randomly displaced supercells: 2 s on 4 vCPUs (AMD EPYC).", "r²SCAN+rVV10 single point, 62 runs (spin-polarised): from 53 s (72 atoms, 10 k-points) to 8.2 min (72 atoms, 24 k-points) on 16 vCPUs, summing to 2.6 h.", "PBEsol+U single point, 4 runs (24 atoms, spin-polarised): from 36 s (24 k-points, light settings) to 1.8 min (36 k-points) on 4 vCPUs (Intel Xeon), summing to 3.8 min.", "PBEsol+U search for the lowest filling of the orbitals, 2 runs (24 atoms, 8 k-points, spin-polarised, light settings): 27 s to 1.8 min each on 4 vCPUs (Intel Xeon).", "PBEsol+U relaxation, 2 runs (24 atoms, spin-polarised): 84 s (36 k-points, 11 steps) and 2.9 min (162 k-points, 2 steps) on 16 vCPUs.", "PBEsol+U single point with band energies, 2 runs (24 atoms, 162 k-points, spin-polarised): 56 s (bands at 18 k-points) and 84 s (bands at 71 k-points) on 16 vCPUs (Intel Xeon).", "PBEsol+U DFPT permittivity and Born charges with their ground state (24 atoms, 80 k-points, 320-point k-mesh for the field's response in a reduced basis, spin-polarised): 8.9 min on 16 vCPUs (Intel Xeon).", "phono3py and FourPhonon, phonon Boltzmann transport with three-phonon scattering and randomly sampled four-phonon processes, after a fit of force constants to given forces (24 atoms, 273 three-phonon q-points): 5.6 min on 16 vCPUs (AMD EPYC).", "Together these used 47 vCPU-hours."]}}